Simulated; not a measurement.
{"formula": "LiCoGe", "space_group": "P4/nmm", "property": "optical response and colour of a metal", "method": {"name": "r²SCAN", "program": "dft", "known_error": "In our tests on 21 metals, its reflectance near 633 nm missed the measured one by 4 percentage points in the median, but by 19 to 28 in copper, TiN and AuAl₂, and in an earlier test by 38 in VN."}, "notes": ["The spectrum is that of independent particles, without local fields or spin–orbit coupling. The free electrons' damping isn't calculated, but taken as 0.1 eV. The transitions between bands are smeared by 0.1 eV, and their lifetimes, which would smooth peaks and dips, are left out.", "A reflectance is a flat surface's at normal incidence, and the colour is that of its mirror reflection in daylight. They and ε are means over polarisations. The film is free-standing and has that mean ε, and the sunlight is AM1.5G. The sphere is far smaller than the wavelength, and a value for a range is a mean over photon energy. The dip is the lowest clear local minimum from 390 to 750 nm, and its place is only rough.", "The lowest plasmon is taken as the first energy at which ε₁ rises through zero with an ε₂ under 2, or under 5 if that zero is sharp. The strongest peak of energy loss can lie far higher. Over 8 eV ε₁ often grazes zero, so the plasmon can be many eV wide, and another zero could have counted. Its energy hasn't been tested against measurement."], "values": {"unscreened_plasma_energy_of_free_electrons_eV": 3.22, "least_unscreened_plasma_energy_over_polarisations_eV": 2.06, "polarisation_of_plasmon_and_onset": "across c", "lowest_plasmon_eV": 16.6, "interband_onset_eV": null, "reflectance_percent": {"450 nm": 42, "550 nm": 53, "633 nm": 56, "650 nm": 57}, "permittivity_at_633_nm": {"ε1": -2.7, "ε2": 19}, "dip_in_reflectance": {"wavelength_nm": 460, "reflectance_percent": 42}, "interband_ε2": {"0.5 eV": 10, "0.75 eV": 18, "1 eV": 19, "1.25 eV": 19, "1.5 eV": 31, "2 eV": 18, "3 eV": 11, "5 eV": 7.7}, "plasmonic_quality_−ε1/ε2_at_633_nm": 0.14, "colour_CIELAB": {"L*": 77, "a*": 1, "b*": 10, "C*": 10}, "sunlight_absorbed_by_an_opaque_piece_percent": 49, "daylight_through_a_10_nm_film_percent": 28, "width_of_hyperbolic_range_eV": 0.0, "absorption_of_a_small_sphere_in_water_um2_per_um3": {"400 to 700 nm": 17, "700 to 1350 nm": 4.0}, "mean_interband_ε2_from_800_to_2500_nm": 20}, "structure": {"origin_choice": 2, "cell": {"a": 3.783, "c": 6.124}, "sites": [["Li", "2c", 0.25, 0.25, 0.3303], ["Co", "2a", 0.75, 0.25, 0], ["Ge", "2c", 0.25, 0.25, 0.7854]], "relaxed_in": "r²SCAN", "starting_structure": "a calculated one from the Alexandria database"}, "ground_state": {"method": "r²SCAN", "program": "dft", "energy_above_hull_meV_per_atom": 0, "magnetic_order": "none"}, "notes_on_the_results": {"notes": ["The free electrons' plasma energy is 3.22 eV (3.7 across c and 2.1 along c). The plasmon is given for light polarised across c, where the crystal conducts best. That polarisation's ε₁ first rises through zero at 0.57 eV, but with an ε₂ of 24 that is too damped to count as a plasmon. The lowest zero that is sharp, or has little loss, is the plasmon at 16.60 eV.", "Up to 8 eV, the mean ε₂ of the transitions between bands has local peaks of 33 at 1.6 eV and 7.7 at 5.0 eV. For light polarised across c, the ε₂ of the transitions between bands is already over 1 at 0.3 eV, the lowest energy that is looked at, so no onset is given. A clear window, in which it stays under 1 just above the plasmon, is looked for only where the plasmon lies under 5 eV.", "At 633 nm, depending on the polarisation, it reflects 57% across c and 54% along c, a contrast of 3 points.", "Between 0.5 and 5 eV, a small sphere of it in water absorbs with its most prominent peak at 4.61 eV, where its cross-section for each volume is 84 μm² per μm³ and ε is −2.3 + 4.2i for the polarisation that absorbs most. The sphere's plasmon needs ε₁ near −3.5 and a small ε₂.", "From 2.28 eV to 5.09 eV, ε₁ is negative for one polarisation and positive for another, and that is the widest of several such stretches. But to count as hyperbolic it has to be larger in size than ε₂ in both, and no such range is 0.05 eV wide. Within that stretch it comes nearest at 3.36 eV, where ε is −4.9 + 9.2i across c and 7.7 + 6.6i along c."]}, "run_times": {"this_property": ["r²SCAN single point with independent-particle optics (6 atoms, 640 k-points, 320-point k-mesh for the optics, 74 bands, k·p interpolation between the k-points): 65 s on 4 vCPUs (Intel Xeon)."]}}